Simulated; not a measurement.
{"formula": "K2TiF6", "space_group": "P-3m1", "property": "Bader charges", "method": {"name": "r²SCAN, with Bader's analysis of the density", "program": "our DFT code", "known_error": "In our tests on over 100 crystals, our DFT code's and VASP's mean charges of an element differed by 0.01 e in the median, and by about 0.3 e at most, in perchlorates, where our DFT code's match a calculation with all the electrons."}, "notes": ["A Bader charge is not an oxidation state: in a salt it's usually smaller, and in an alloy it also counts how the atoms share the space.", "Our own script averages the atoms' charges, and gives any maximum of the density on a bond between two like atoms of a non-metal or metalloid to those atoms.", "The remaining notes are on the crystal's structure and ground state.", "The gap of a halide in r²SCAN is typically 25 to 35% too narrow, by our tests."], "caution": "The crystal's structure or ground state is in some doubt; see the notes after the results.", "structure": {"cell": {"a": 5.7, "c": 4.603}, "sites": [["K", "2d", "1/3", "2/3", 0.2998], ["Ti", "1a", 0, 0, 0], ["F", "6i", 0.1576, 0.8424, 0.7735]], "relaxed_in": "r²SCAN", "starting_structure": "a measured one from the Crystallography Open Database"}, "values": {"mean_charges_e": {"K": 0.91, "Ti": 2.53, "F": -0.73}, "mean_basin_volumes_Å3": {"K": 18.4, "Ti": 6.4, "F": 14.4}}, "ground_state": {"method": "r²SCAN", "program": "our DFT code", "energy_above_hull_meV_per_atom": 0, "magnetic_order": "none"}, "notes_on_the_results": {"notes": ["The remaining notes are on the crystal's structure and ground state.", "Learned potentials relaxed some other structures of this formula and put them higher, and DFT didn't calculate them, so one may still be lower."]}, "run_times": {"this_property": ["Our DFT code, r²SCAN single point with Bader charges (9 atoms, 384 k-points): 9 s on 4 vCPUs (AMD EPYC)."]}}